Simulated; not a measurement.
{"formula": "PbCu3V2O8Cl2", "space_group": "Ibam", "property": "electric field gradients and quadrupole couplings", "method": {"name": "r²SCAN+U (U = 3 eV on Cu and 1 eV on V)", "program": "dft", "known_error": "In our tests on 74 crystals, none a known magnet or with a U, 83 quadrupole couplings lay typically 10% from the measured ones, but small ones can be far off, and in four salts with nearly degenerate d orbitals Fe's Mössbauer splittings were mostly 1.6 to 3 times too large."}, "notes": ["The gradients are for atoms at rest. Vzz is the tensor's principal value of largest size. A coupling is the size of eQVzz/h, for the isotope's tabulated quadrupole moment Q (Stone, IAEA, INDC(NDS)-0833, 2021). A site's number counts its element's sites in the structure's order.", "Spin–orbit coupling is left out, which can move the gradients at and beside Pb. In our tests it moved some heavy elements' by next to nothing, and Bi's in Bi₂Se₃ by over half.", "We haven't compared a gradient at Pb with measurement, so the known error doesn't cover it.", "The gradients are those of the magnetic state, whose order, uneven filling of the orbitals or slight distortion can give a site a gradient or an asymmetry that the structure's symmetry forbids. Where it makes a site's atoms differ, the largest is given. An NQR line leaves out the hyperfine field of that order, which would split it.", "The remaining notes are on the crystal's structure and ground state.", "In our tests on ten oxides and oxychlorides of divalent Cu, the gap in r²SCAN with a U missed measured ones by 0.4 eV on average, and was from 1.0 too narrow to 0.4 too wide.", "r²SCAN+U can choose the wrong magnetic order, or give one to a crystal that really has none.", "Where Cu is beyond divalent, the gap and the moments can be false: r²SCAN with a U gave both to LaCuO₃, whose films are paramagnetic metals (Wang et al., arXiv:2504.07369, 2025)."], "caution": "The crystal's structure or ground state is in some doubt; see the notes after the results.", "structure": {"cell": {"a": 8.964, "b": 11.103, "c": 9.344}, "sites": [["Pb", "4a", 0, 0, 0.25], ["Cu", "4d", 0.5, 0, 0], ["Cu", "8j", 0.2495, 0.3289, 0], ["V", "8g", 0, 0.2954, 0.25], ["O", "16k", 0.0975, 0.3889, 0.1344], ["O", "16k", 0.1139, 0.2019, 0.3427], ["Cl", "8j", 0.1884, 0.084, 0]], "relaxed_in": "r²SCAN+U (U = 3 eV on Cu and 1 eV on V)", "starting_structure": "a measured one from the Crystallography Open Database"}, "values": {"sites": {"Pb": {"Vzz_1e21_V_per_m2": 7.06, "asymmetry": 0.28}, "Cu1": {"Vzz_1e21_V_per_m2": -14.5, "asymmetry": 0.25, "Vzz_axis": "at 88° to its shortest bond (to O)", "isotope": "63Cu", "quadrupole_coupling_size_MHz": 77.3, "highest_NQR_line_MHz": 39.0}, "Cu2": {"Vzz_1e21_V_per_m2": -16.5, "asymmetry": 0.0, "Vzz_axis": "at 87° to its shortest bond (to O)", "isotope": "63Cu", "quadrupole_coupling_size_MHz": 87.5, "highest_NQR_line_MHz": 43.8}, "V": {"Vzz_1e21_V_per_m2": 1.97, "asymmetry": 0.4, "isotope": "51V", "quadrupole_coupling_size_MHz": 2.48, "highest_NQR_line_MHz": 0.523}, "O1": {"Vzz_1e21_V_per_m2": -4.63, "asymmetry": 0.2, "isotope": "17O", "quadrupole_coupling_size_MHz": 2.87, "highest_NQR_line_MHz": 0.854}, "O2": {"Vzz_1e21_V_per_m2": 4.23, "asymmetry": 0.58, "isotope": "17O", "quadrupole_coupling_size_MHz": 2.62, "highest_NQR_line_MHz": 0.743}, "Cl": {"Vzz_1e21_V_per_m2": 2.55, "asymmetry": 0.75, "isotope": "35Cl", "quadrupole_coupling_size_MHz": 5.03, "highest_NQR_line_MHz": 2.74}}}, "ground_state": {"method": "r²SCAN+U", "program": "dft", "energy_above_hull_meV_per_atom": 0, "magnetic_order": "antiferromagnetic"}, "notes_on_the_results": {"notes": ["By Löwdin's projections, Cu1's d orbitals hold 9.25 electrons, and dxy + dx²−y² − (dxz + dyz)/2 − dz² is −0.66, with z along the axis of Vzz; Cu2's d orbitals hold 9.23 electrons, and dxy + dx²−y² − (dxz + dyz)/2 − dz² is −0.68, with z along the axis of Vzz. These counts move charge from anions to cations, so they compare only between sites with like neighbours, and to about 0.03 electron. A positive imbalance makes Vzz more positive, but uneven p orbitals, which aren't counted, often outweigh it.", "The remaining notes are on the crystal's structure and ground state.", "Learned potentials relaxed some other structures of this formula and put them higher, and DFT didn't calculate them, so one may still be lower.", "The electrons with a U may settle in several states, and this is the lowest that a search found in this cell."]}, "run_times": {"this_property": ["r²SCAN+U single point with electric field gradients (64 atoms, 48 k-points, spin-polarised): 3.3 min on 16 vCPUs (AMD EPYC).", "r²SCAN+U single point (64 atoms, 48 k-points, spin-polarised): 4.0 min on 16 vCPUs (AMD EPYC).", "Together these used 1.9 vCPU-hours."]}}